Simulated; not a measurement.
{"property": "capture of carriers at a defect's level", "host": "β-Ga₂O₃", "formula": "Ga2O3", "space_group": "C2/m", "defect": "Pd on a site of Ga", "symbol": "Pd_Ga", "level": "(+1/0)", "lies_on": "site 2 of Ga's 2 kinds (6 O at a mean 2.00 Å in the crystal)", "series": ["Capture at the levels of Pd_Ga in β-Ga₂O₃", "Capture at the (+1/0) level of Pd_Ga in β-Ga₂O₃, alone and with a neighbouring defect", "Capture at the (+1/0) level of defects on a site of Ga in β-Ga₂O₃", "Capture at the (+1/0) level of Pd on a cation's site, in several hosts"], "method": "Every value is calculated by DFT, and not measured, in our plane-wave PAW DFT code. Each is under its method's name: the screened hybrid HSE06; DD-r²SCAN, which is r²SCAN with a share of 1/ε∞ = 0.265 of unscreened exact exchange; the middle-range hybrid HISS; or plain r²SCAN, whose gap is too narrow. The cell has 170 sites, on r²SCAN's lattice, with one mean-value k-point and smooth cutoffs centred on 510 eV (HSE06 and HISS) and 540 eV (DD-r²SCAN and r²SCAN). Each charge's start came from a search of many sites, shapes and spins in r²SCAN and HSE06. HSE06 relaxed those starts. To find two states that a downhill path joins, one charge's structure is then given the other charge and relaxed. Each method relaxed both states at those spins, and followed each along the line through the minima, with closed shells kept unpolarised. Lower electronic states were searched for at both minima's structures, and not at the other points. The points take a looser SCF tolerance than the default, which moved a test's energy by under 0.2 meV. Where the carrier leaves its orbital on the defect, the difference of the two curves is extended as a straight line. Levels have Kumagai and Oba's correction (Phys. Rev. B 89, 195205), and count from that method's own band edges. The ions beyond the cell are added, as a second vibration that a point charge displaces, to the relaxation energies, Huang–Rhys factors, light, barriers and cross-sections. Cross-sections follow Alkauskas, Yan and Van de Walle (Phys. Rev. B 90, 075202), on each method's anharmonic curves. All take HSE06's electron–phonon coupling with the bands within 26 meV of the edge, uncorrected for the cell's charge, and a point charge's Sommerfeld factor at HSE06's harmonic mean mass. That analysis is by our own code. There is no spin–orbit coupling, dispersion term, vibrational entropy or narrowing of the gap by vibrations.", "lab_check": {"result": "This kind missed most of the marks that were set before it was compared with measurements. Only its levels passed. The figures are HSE06's, mostly for Si, Ge and GaN, and no gate oxide or silicon nitride was checked.", "levels": "Passed in HSE06 and DD-r²SCAN, and missed in the other two. 55 of 57 were found, and missed by 0.13 eV on average (10% of the gap), and by up to 0.67. DD-r²SCAN's missed by 0.13, HISS's by 0.18 and r²SCAN's by 0.28. Differences within a host missed by 0.14 eV, which is 90% of their mean size, though those over 0.2 eV had the right sign in 93% of pairs. The only three in oxides (Ga₂O₃ and ZnO) were all about 0.4 eV too shallow (34 to 71% of their depth). HSE06's gaps of GaN and AlN are 8% too narrow, and the other hybrids' 5 to 16% too wide. Oxides' gaps may be further off.", "relaxation_energies": "Missed. 20 were too large by 0.17 eV on average (53% of the measured mean), as an offset and not a factor, and the other hybrids' were larger still. In GaN about 0.07 eV of that comes from how the measured ones are defined. Changes within a host were good to 28%, and those over 0.1 eV had the right sign in 96% of pairs. Ten phonon energies were 37% too low, largely as they leave out the ions beyond the cell.", "light": "Missed. All 16 energies were too low, by 0.45 eV on average (17%; DD-r²SCAN's missed by 12% and HISS's by 11%) and by up to 1.3 in ZnO, though changes over 0.2 eV within a host all had the right sign. Ten widths in GaN were within 11% on average, but their order was unreliable.", "cross_sections": "Missed badly. 30 of 44 got a value. The 16 that release under three times their relaxation energy were off by a median factor of 10, and by up to 10⁵. The other 14 were off by a median factor of about 6,000, and by up to 10¹⁰ or more, nearly all too low, as were all 7 at attractive centres.", "barriers": "Missed. The cross-sections' own had a value for only 11, which missed by 0.02 eV on average, or as much as their size. Of the 16 classical barriers on the curves, 8 were under 0.1 eV, and the rest were 0.12 to 2.3 eV. So a high barrier or a small cross-section here doesn't show that the real capture is slow."}, "known_error": "A random sample, of 69 levels of 25 defects, was repeated in HSE06 in a cell about twice as large, at one k-point. In gaps over 2 eV the levels moved by 0.3% of the gap on average, the relaxation energies by 1.5% of their mean and the barriers by 5% of theirs. In narrower gaps those were 1.3%, 7% and 27%, the last mostly in a few cases. Cross-sections typically moved under twofold, but at worst by over 10⁵ (in Ge). By the later, fuller set of those repeats, about one in nine distances between the minima, and one in seven Huang–Rhys factors, moved by 10% or more. Searching 26 crossings in all coordinates changed their barriers by about 20% of their mean, and lowered 5 by over 0.1 eV. In a small cell, VASP's HSE06 repeated 172 sums of the two relaxation energies to 0.3% of their mean in the wider gaps, and to 0.5% in the narrower. In one more it ended in another electronic state, and was 55% higher. A barrier that rests on an extended curve is rough. Searching 47 defects again, with three times the random moves, found a state that was over 0.1 eV lower at 5 of their 154 stable charges (3%), all in oxides.", "definitions": "Q is the mass-weighted distance along the straight line from the higher charge's minimum (x = 0) to the lower's (x = 1). A charge's relaxation energy is its energy at the other's structure above its own minimum. Its phonon energy is from the cell's curvature along Q about that minimum, and its Huang–Rhys factor counts the phonons in its relaxation. A barrier on the curves is the least classical energy at which the two states meet, with the carrier at its band's edge. Tunnelling or a crossing off the line can make a real activation energy far lower, and a repulsive centre's field adds to it. Marcus's is (released − λ)²/4λ, for the mean relaxation energy λ, where the two are within twofold. A capture is inverted if it releases more than the final charge's relaxation energy. Light's energies are vertical ones, between the level and that band's edge. They're given where they lie in the gap and both charges keep the carrier on the defect, and don't show that it glows. A width is at half height, for a Gaussian. It takes one vibration along the line for all those in the cell, and so is narrower than they would give wherever soft and stiff ones both take part. A cross-section is for direct capture by many phonons alone, into one final structure, and is the coefficient over √(3kT/m), with the density-of-states mass. It leaves out capture through excited or hydrogen-like states, other vibrations, Auger capture and light, so a real one can be far larger. The carrier is taken to be in its band, though many oxides trap holes by themselves. A host's atom between the sites, with an empty site beside it, has sometimes just swung aside by about 1 Å, with its bonds whole. A small v is a vacancy.", "notes_with_values_in_HSE06_unless_they_name_another_method": ["In this host HSE06 traps a hole with no defect, about 0.24 eV from its band's edge. So a defect binds one only by as much as its level is deeper than that."], "band_gap_eV": {"HSE06": 4.21, "DD-r²SCAN": 5.54, "HISS": 5.39, "r²SCAN": 3.02}, "level_above_valence_band_eV": {"HSE06": 2.42, "DD-r²SCAN": 2.88, "HISS": 2.78, "r²SCAN": 1.76}, "distance_between_the_minima_u½Å": {"HSE06": 1.94, "DD-r²SCAN": 1.97, "HISS": 2.0, "r²SCAN": 1.85}, "longest_move_of_an_atom_Å": {"HSE06": 0.23, "DD-r²SCAN": 0.23, "HISS": 0.23, "r²SCAN": 0.22}, "part_of_each_relaxation_energy_from_ions_beyond_the_cell_eV": 0.3, "states": [{"charge": 1, "net_spin_μB": 0, "structure_in_HSE06": "One Pd lies on a 6-fold site of Ga, with 6 O at 1.97 to 2.01 Å.", "relaxation_energy_eV": {"HSE06": 1.22, "DD-r²SCAN": 1.28, "HISS": 1.34, "r²SCAN": 1.06}, "phonon_energy_meV": {"HSE06": 50, "DD-r²SCAN": 51, "HISS": 52, "r²SCAN": 48}, "Huang_Rhys_factor": {"HSE06": 22.0, "DD-r²SCAN": 23.0, "HISS": 24.0, "r²SCAN": 20.0}}, {"charge": 0, "net_spin_μB": 1, "structure_in_HSE06": "One Pd lies on a 6-fold site of Ga, with 6 O at 1.99 to 2.23 Å.", "relaxation_energy_eV": {"HSE06": 1.24, "DD-r²SCAN": 1.31, "HISS": 1.37, "r²SCAN": 1.09}, "phonon_energy_meV": {"HSE06": 43, "DD-r²SCAN": 44, "HISS": 44, "r²SCAN": 42}, "Huang_Rhys_factor": {"HSE06": 26.0, "DD-r²SCAN": 27.0, "HISS": 28.0, "r²SCAN": 23.0}}], "electron_capture": {"reaction": "Pd_Ga(+1) + e⁻ → Pd_Ga(0)", "centre": "attractive", "energy_released_eV": {"HSE06": 1.79, "DD-r²SCAN": 2.66, "HISS": 2.61, "r²SCAN": 1.26}, "barrier_rests_on_an_extended_curve_in": "HSE06, DD-r²SCAN, HISS and r²SCAN", "barrier_on_the_curves_eV": {"HSE06": 0.08, "r²SCAN": 0.01}, "Marcus's_barrier_eV": {"HSE06": 0.06, "DD-r²SCAN": 0.36, "HISS": 0.29, "r²SCAN": 0.01}, "emitted_light_eV": {"HSE06": 0.55, "DD-r²SCAN": 1.35, "HISS": 1.24, "r²SCAN": 0.17}, "its_width_at_0_K_eV": {"DD-r²SCAN": 0.6, "HISS": 0.61}, "absorbed_light_that_frees_the_carrier_eV": {"HSE06": 3.01, "DD-r²SCAN": 3.94, "HISS": 3.96, "r²SCAN": 2.32}, "doubts_on_the_cross_section": "With the coupling at Pd_Ga(+1) instead, HSE06 gives 6.3e-18 cm². An attractive centre often captures much faster through its hydrogen-like states.", "direct_multiphonon_cross_section_at_300_K_cm²": {"HSE06": 8.7e-16, "DD-r²SCAN": 6.6e-19, "HISS": 3.2e-18, "r²SCAN": 3.8e-15}, "its_range_among_the_hybrids_in_decades": 3.1, "in_HSE06": {"coupling_eV_per_u½Å": 0.012, "coupling_taken_at": "Pd_Ga(0)", "Sommerfeld_factor_at_300_K": 7.7, "coefficient_at_300_K_cm³_per_s": 2e-08, "cross_section_cm²": {"150 K": 1.4e-15, "450 K": 7.6e-16}, "its_activation_energy_near_300_K_eV": -0.01}}, "hole_capture": {"reaction": "Pd_Ga(0) + h⁺ → Pd_Ga(+1)", "centre": "neutral", "energy_released_eV": {"HSE06": 2.42, "DD-r²SCAN": 2.88, "HISS": 2.78, "r²SCAN": 1.76}, "Marcus's_barrier_eV": {"HSE06": 0.29, "DD-r²SCAN": 0.49, "HISS": 0.37, "r²SCAN": 0.11}, "emitted_light_eV": {"HSE06": 1.2, "DD-r²SCAN": 1.6, "HISS": 1.43, "r²SCAN": 0.7}, "its_width_at_0_K_eV": {"HSE06": 0.57, "DD-r²SCAN": 0.59, "HISS": 0.6, "r²SCAN": 0.53}, "absorbed_light_that_frees_the_carrier_eV": {"HSE06": 3.66, "DD-r²SCAN": 4.19, "HISS": 4.15, "r²SCAN": 2.85}, "direct_multiphonon_cross_section_at_300_K_cm²": {"HSE06": 7.2e-19, "DD-r²SCAN": 5.3e-21, "HISS": 8.4e-20, "r²SCAN": 6.5e-17}, "its_range_among_the_hybrids_in_decades": 2.1, "in_HSE06": {"coupling_eV_per_u½Å": 0.0091, "coupling_taken_at": "Pd_Ga(+1)", "Sommerfeld_factor_at_300_K": 1.0, "coefficient_at_300_K_cm³_per_s": 4.3e-12, "cross_section_cm²": {"150 K": 2.8e-19, "450 K": 2.3e-18}, "its_activation_energy_near_300_K_eV": 0.06}}, "agreement_between_methods": {"the_level_lies": {"in the gap's upper half": "HSE06, DD-r²SCAN, HISS and r²SCAN"}, "the_lower_barrier_on_the_curves_is": {"the electron's": "HSE06, DD-r²SCAN, HISS and r²SCAN"}, "the_electron's_capture_is": {"inverted": "HSE06, DD-r²SCAN, HISS and r²SCAN"}, "the_hole's_capture_is": {"inverted": "HSE06, DD-r²SCAN, HISS and r²SCAN"}, "range_of_λ_among_the_hybrids_as_percent_of_its_mean": 10}, "atoms_in_HSE06": {"orbital_that_takes_the_carrier": "By Löwdin's projections at x = 0.5 and one k-point, which can make like atoms differ, it has 46% on Pd1 (mostly d), 17% on O3 (mostly p), 14% on O5 (mostly p) and 6% on O4 (mostly p), and 0% on the half of the atoms that is furthest from the defect.", "bonds_and_near_distances_that_change_most_Å_from_+1_to_0": ["O5–Pd1 2.010 → 2.232", "O3–Pd1 1.976 → 2.170", "O5–Ga2 2.118 → 2.023", "Ga3–O5 2.054 → 1.973", "Ga1–O3 1.975 → 1.895", "Ga4–O5 1.906 → 1.849"], "columns": "atom | place at x = 0, in Å from the defect's middle | move to x = 1, in Å | moments at x = 0 and 1, in μB | Bader charges likewise", "nearest_atoms": ["Pd1 | 0.00 0.00 0.00 | 0.00 -0.01 0.02 | 0.00 0.62 | 1.60 1.37", "O1 | -1.88 0.00 -0.58 | -0.01 0.01 -0.03 | 0.00 0.01 | -1.17 -1.21", "O2 | 1.92 0.00 0.45 | 0.02 -0.01 0.03 | 0.00 0.01 | -1.19 -1.23", "O3 | -0.33 -1.52 1.22 | -0.11 -0.17 0.10 | 0.00 0.15 | -1.15 -1.25", "O4 | -0.33 1.52 1.22 | -0.02 0.05 0.01 | 0.00 0.03 | -1.15 -1.21", "O5 | 0.16 1.51 -1.32 | -0.02 0.18 -0.11 | 0.00 0.12 | -1.19 -1.29", "O6 | 0.17 -1.51 -1.32 | -0.01 -0.06 0.00 | 0.00 0.02 | -1.19 -1.24", "Ga1 | 0.00 -3.09 0.08 | -0.02 0.00 0.04 | 0.00 0.00 | 2.05 2.05", "Ga2 | 0.00 3.09 0.08 | 0.01 -0.02 -0.04 | 0.00 0.00 | 2.05 2.05", "Ga3 | -1.76 1.55 -2.04 | 0.04 0.01 -0.01 | 0.00 0.00 | 2.05 2.05", "Ga4 | 1.53 1.52 -2.65 | -0.01 0.03 -0.01 | 0.00 0.00 | 1.98 1.98", "O7 | -1.37 3.04 -3.17 | -0.05 0.03 -0.03 | 0.00 0.00 | -1.34 -1.34"]}, "curves_in_HSE06": {"columns": "x | Q in u½Å | the cell's energy in eV above its own minimum, of Pd_Ga(+1) | of Pd_Ga(0). Brackets mark a point that the curve leaves out, as one charge's electrons are changing their state there or before it, and a dash one that wasn't obtained.", "points": ["-1.28 | -2.49 | 2.640 | –", "-0.99 | -1.92 | 1.433 | –", "-0.68 | -1.33 | 0.630 | –", "-0.37 | -0.71 | 0.167 | (1.512)", "0.00 | 0.00 | 0.000 | 0.941", "0.25 | 0.49 | 0.068 | 0.518", "0.50 | 0.97 | 0.256 | 0.222", "0.75 | 1.46 | 0.545 | 0.053", "1.00 | 1.94 | 0.920 | 0.000", "1.40 | 2.72 | 1.665 | 0.125", "1.89 | 3.66 | 2.741 | 0.575", "2.42 | 4.70 | 4.020 | 1.372", "3.01 | 5.85 | (5.430) | 2.567"]}, "host_crystal": {"primitive_cell_Å": ["0.0000 3.0398 0.0000", "-1.3888 0.0000 5.6410", "6.1283 -1.5199 0.0022"], "supercell_matrix": [[-2, -2, -1], [-4, 1, 0], [1, -1, -2]], "nearest_image_Å": 12.6, "means_over_directions_in_r²SCAN": {"optical_permittivity": 3.78, "static_permittivity": 11.0, "mean_longitudinal_optical_phonon_meV": 80}, "masses_of_one_band_and_valley_in_HSE06": {"electron": {"density_of_states": 0.27, "harmonic_mean": 0.27}, "hole": {"density_of_states": 3.7, "harmonic_mean": 3.6}}}, "run_times": ["HSE06 relaxation and search for lower electronic states in our DFT code, 3 runs (170 atoms): 23 to 29 s each on one H100.", "HSE06 in our DFT code: both charges' relaxations, the points of both curves, and the searches for lower electronic states (170 atoms): 186 s on one H100.", "HSE06 relaxation of the perfect supercell, and band edges in the primitive cell, in our DFT code (170 atoms): 19 s on one H200.", "HSE06 electron–phonon couplings with the band edges in our DFT code (170 atoms): 178 s on one H100.", "DD-r²SCAN in our DFT code: both charges' relaxations, the points of both curves, and the searches for lower electronic states (170 atoms): 261 s on one H100.", "DD-r²SCAN relaxation of the perfect supercell, and band edges in the primitive cell, in our DFT code (170 atoms): 17 s on one H200.", "HISS in our DFT code: both charges' relaxations, the points of both curves, and the searches for lower electronic states (170 atoms): 247 s on one H100.", "HISS relaxation of the perfect supercell, and band edges in the primitive cell, in our DFT code (170 atoms): 51 s on one H200.", "r²SCAN in our DFT code: both charges' relaxations, the points of both curves, and the searches for lower electronic states (170 atoms): 1,000 s on 32 vCPUs (AMD EPYC 9755).", "r²SCAN relaxation of the perfect supercell, and band edges in the primitive cell, in our DFT code (170 atoms): 20 s on 32 vCPUs (AMD EPYC)."]}